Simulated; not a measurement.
{"formula": "Sr2Pt4GeSb3", "space_group": "P-4m2", "property": "electric field gradients and quadrupole couplings", "method": {"name": "r²SCAN", "program": "dft", "known_error": "In our tests on 74 crystals, 83 quadrupole couplings of various elements lay typically 10% from the measured ones, and within 25% four times in five, though small ones can be far off."}, "notes": ["Spin–orbit coupling is left out, which can move the gradients at and beside Pt and Sb. In our tests it moved some heavy elements' by next to nothing, and Bi's in Bi₂Se₃ by over half."], "caution": "Some of these results are doubtful; see the notes after them.", "values": {"sites": null}, "structure": {"cell": {"a": 4.632, "c": 10.468}, "sites": [["Sr", "2g", 0, 0.5, 0.2506], ["Pt", "1a", 0, 0, 0], ["Pt", "1b", 0.5, 0.5, 0], ["Pt", "2g", 0, 0.5, 0.6171], ["Ge", "1c", 0.5, 0.5, 0.5], ["Sb", "1d", 0, 0, 0.5], ["Sb", "2g", 0, 0.5, 0.87]], "relaxed_in": "r²SCAN", "starting_structure": "a calculated one from the Alexandria database"}, "ground_state": {"method": "r²SCAN", "program": "dft", "energy_above_hull_meV_per_atom": 19, "magnetic_order": "none"}, "notes_on_the_results": {"notes": ["The gradients are for atoms at rest. Vzz is the tensor's principal value of largest size, in 10²¹ V/m², and η its asymmetry. A site's number counts its element's sites in the structure's order. None is given as a value, since a gradient at Pt didn't settle.", "At Pt1, Vzz = +0.73 along c and η = 0.", "The gradient at Pt2 didn't settle, since its Vzz of about −0.18 changes by 0.11 on a coarser mesh of k-points.", "At Pt3, Vzz = +4.65 at right angles to c and η = 0.76.", "By Löwdin's projections, Pt1's d orbitals hold 9.15 electrons, and dxy + dx²−y² − (dxz + dyz)/2 − dz² is +0.01, with z along the axis of Vzz; Pt3's d orbitals hold 9.04 electrons, and dxy + dx²−y² − (dxz + dyz)/2 − dz² is +0.04, with z along the axis of Vzz. These counts move charge from anions to cations, so they compare only between sites with like neighbours, and to about 0.03 electron. A positive imbalance makes Vzz more positive, but uneven p orbitals, which aren't counted, often outweigh it.", "Vzz at other sites: Sr −0.53, Ge −8.01, Sb1 −12.8, Sb2 +2.12 (with η = 0.92, so of unsure sign).", "At another element's site that isn't called unsure, a coarser mesh of k-points may change the gradient by up to a quarter, or by 0.04 × 10²¹ V/m² where it is small."]}, "run_times": {"this_property": ["r²SCAN single point with electric field gradients (10 atoms, 1,800 k-points, 800 eV cutoff): 1.7 min on 16 vCPUs (AMD EPYC).", "r²SCAN single point with electric field gradients (10 atoms, 784 k-points, 800 eV cutoff): 3.1 min on 4 vCPUs (AMD EPYC).", "r²SCAN single point (10 atoms, 384 k-points): 49 s on 4 vCPUs (AMD EPYC).", "Together these used 43 vCPU-minutes."]}}